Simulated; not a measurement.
{"formula": "CsV4S8", "space_group": "C2", "property": "Bader charges", "method": {"name": "r²SCAN, with Bader's analysis of the density", "program": "our DFT code", "known_error": "In our tests on over 100 crystals, our DFT code's and VASP's mean charges of an element differed by 0.01 e in the median, and by about 0.3 e at most, in perchlorates, where our DFT code's match a calculation with all the electrons."}, "notes": ["Sites are numbered by element in the order of the structure's list, and are given only where an element's atoms differ by 0.05 e or more.", "A Bader charge is not an oxidation state: in a salt it's usually smaller, and in an alloy it also counts how the atoms share the space.", "Our own script averages the atoms' charges, and gives any maximum of the density on a bond between two like atoms of a non-metal or metalloid to those atoms.", "The remaining notes are on the crystal's structure and ground state.", "r²SCAN can choose the wrong magnetic order, or give one to a crystal that really has none."], "caution": "The crystal's structure or ground state is in some doubt; see the notes after the results.", "values": {"mean_charges_e": {"Cs": 0.88, "V": 1.57, "S": -0.9}, "charges_of_unlike_sites_e": {"S1": -0.93, "S2": -0.91, "S3": -0.9, "S4": -0.85}, "mean_basin_volumes_Å3": {"Cs": 39.2, "V": 8.9, "S": 26.4}}, "structure": {"cell": {"a": 11.599, "b": 6.67, "c": 9.542, "beta": 114.41}, "sites": [["Cs", "2a", 0, 0, 0], ["V", "2b", 0, 0.4563, 0.5], ["V", "2b", 0, 0.9139, 0.5], ["V", "4c", 0.2373, 0.6893, 0.5129], ["S", "4c", 0.0255, 0.6836, 0.3288], ["S", "4c", 0.0374, 0.1851, 0.3545], ["S", "4c", 0.2198, 0.4241, 0.6586], ["S", "4c", 0.2208, 0.9351, 0.6638]], "relaxed_in": "r²SCAN", "starting_structure": "a calculated one from the Alexandria database"}, "ground_state": {"method": "r²SCAN", "program": "our DFT code", "energy_above_hull_meV_per_atom": 0, "magnetic_order": "ferromagnetic", "kind_of_order_is_decided_in_this_method": false}, "notes_on_the_results": {"notes": ["The basins leave out 15% of the cell, where the density is under 0.001 electrons per bohr³.", "The remaining notes are on the crystal's structure and ground state.", "The crystal's relaxation began in space group R-3m with 13 atoms in the primitive cell, and didn't keep that symmetry.", "The magnetic order is undecided, since an order that lay near or below parallel spins in rougher runs has no final run on this structure.", "Calculated moments can open a gap as narrow as this crystal's in one that is really a metal, as r²SCAN's do in TaSe₂, though a real gap may also be wider."]}, "run_times": {"this_property": ["Our DFT code, r²SCAN single point with Bader charges (26 atoms, 72 k-points, spin-polarised): 19 min on 4 vCPUs (Intel Xeon)."]}}